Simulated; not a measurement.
{"formula": "MgSnAsP", "space_group": "I2_12_12_1", "property": "point defect", "of": {"defect": "C on P's site"}, "method": {"name": "HSE06 supercell at one k-point, with the atoms held where r²SCAN+rVV10 left them after a search in PBEsol, and corrected for its size", "program": "VASP 6.6.1, with our DFT code for the band gap and the permittivities, and pydefect 0.10.1 for the correction", "known_error": "Only two deep acceptors' levels were checked, which were 0.06 and 0.13 eV deeper than measured."}, "notes": ["Charges from +3 to −1 were calculated, in a supercell of 48 atoms whose images lie 11.1 Å apart. There, at one mean-value k-point, away from Γ, VASP relaxed 13 defect structures with PBEsol, and then, with r²SCAN+rVV10, the best at each charge that the defect held. A relaxation stops, often at its first step in the second functional, once it is predicted to gain under 4 meV more in the first or 8 meV in the second, and that gain is counted. One that runs out of steps may have up to 50 meV left. The size correction (after Kumagai and Oba) uses a static permittivity of 10.9 to 11.8 by axis.", "Only the nearest neighbours are listed, so longer bonds may be left out.", "The remaining notes are on the crystal's structure and ground state.", "The gap in r²SCAN+rVV10 is typically 20 to 30% too narrow, by our tests."], "caution": "Some of these results are doubtful; see the notes after them.", "structure": {"cell": {"a": 5.934, "b": 6.011, "c": 11.674}, "sites": [["Mg", "4c", 0, 0.25, 0.1169], ["Sn", "4c", 0, 0.25, 0.6235], ["As", "4a", 0.7562, 0, 0.25], ["P", "4b", 0.25, 0.9916, 0]], "relaxed_in": "r²SCAN+rVV10", "starting_structure": "a calculated one from the Open Quantum Materials Database"}, "values": {"host_band_gap_eV": 1.71, "stable_charges": [0, -1], "transition_levels": [{"charges": "0/-1", "above_valence_band_eV": null, "below_conduction_band_eV": null}]}, "ground_state": {"method": "r²SCAN+rVV10", "program": "our DFT code", "energy_above_hull_meV_per_atom": 3, "magnetic_order": "none"}, "notes_on_the_results": {"notes": ["VASP then ran HSE06 on three of the defect's structures and on the perfect cell, with the atoms held. Those are the states that were stable in r²SCAN or might become so, and the hybrid hasn't tested any other charge. The valence-band top is the perfect cell's highest level, moved by r²SCAN's step from its k-point to the true top, and the gap of 1.7 eV is HSE06's by our DFT code. These values leave out spin–orbit coupling, which narrows the ground state's gap by 0.04 eV.", "A carrier is widely spread in the hybrid. In so small a cell its exchange with itself and the size correction then make its level too deep, so that isn't settled. In our tests such acceptors came out 0.15 to 0.35 eV deeper than measured.", "As the Fermi level rises through the gap, the defect's charge goes from 0 to −1. (0/−1) isn't settled, and came out 0.32 eV above the valence-band top and 1.40 eV below the conduction-band bottom. No positive state was found to be stable in the gap (though the crossing (+1/0) lies only 0.17 eV inside the valence band).", "Counting from the valence-band top, the study from r²SCAN+rVV10's energies, in the same gap, has (0/−1) at 0.21 eV.", "At a charge of −1, it has 2 Sn at 2.16 Å and 2 Mg at 2.18 Å, where P had 2 Sn at 2.53 Å and 2 Mg at 2.54 Å. At a charge of 0, with one unpaired electron, it has 2 Sn at 2.16 Å and 2 Mg at 2.21 Å, where P had 2 Sn at 2.53 Å and 2 Mg at 2.54 Å.", "At a charge of 0 a carrier has a wide orbital, which in so small a cell gains up to 0.10 eV too much by exchange with itself, so it may be bound that much less."]}, "run_times": {"this_property": ["Our DFT code, r²SCAN single point, 2 runs (8 atoms): 4 s (48 k-points) and 14 s (200 k-points) on 4 vCPUs.", "Our DFT code, r²SCAN single point with band energies, 3 runs (8 atoms): from 5 s (5×5×5 k-mesh, bands at 4 k-points) to 22 s (48 k-points, bands at 76 k-points) on 4 vCPUs, summing to 41 s.", "Our DFT code, HSE06 single point with band energies (8 atoms, 75 k-points, bands at 3 k-points): 69 s on 16 vCPUs (AMD EPYC).", "Our DFT code, r²SCAN DFPT Γ-point phonons, permittivity and Born charges with their ground state (8 atoms, 135 k-points, 540-point k-mesh for the density and further k-points of its own for the field's response): 82 s on 16 vCPUs (AMD EPYC).", "pydefect, finite-size charge corrections, 16 runs: 2 to 3 s each on 4 vCPUs, summing to 37 s.", "Its runs, timed or not, include those on the perfect crystal, and the semilocal search for the defect's structures."]}}